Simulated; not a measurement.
{"formula": "LuPd", "space_group": "Pm-3m", "property": "optical response and colour of a metal", "method": {"name": "r²SCAN", "program": "dft", "known_error": "In our tests on 21 metals, its reflectance near 633 nm missed the measured one by 4 percentage points in the median, but by 19 to 28 in copper, TiN and AuAl₂, and in an earlier test by 38 in VN."}, "notes": ["The spectrum is that of independent particles, without local fields or spin–orbit coupling. The free electrons' damping isn't calculated, but taken as 0.1 eV. The transitions between bands are smeared by 0.1 eV, and their lifetimes, which would smooth peaks and dips, are left out.", "A reflectance is a flat surface's at normal incidence, and the colour is that of its mirror reflection in daylight. They and ε are means over polarisations. The film is free-standing and has that mean ε, and the sunlight is AM1.5G. The sphere is far smaller than the wavelength, and a value for a range is a mean over photon energy.", "The lowest plasmon is taken as the first energy at which ε₁ rises through zero with an ε₂ under 2, or under 5 if that zero is sharp. The strongest peak of energy loss can lie far higher. Over 8 eV ε₁ often grazes zero, so the plasmon can be many eV wide, and another zero could have counted. Its energy hasn't been tested against measurement.", "The remaining notes are on the crystal's structure and ground state.", "A real form can lie above another if it is made at high pressure or temperature. DFT can also misrank two forms, as r²SCAN puts rutile above anatase, and hcp Co above bcc."], "caution": "The crystal's structure or ground state is in some doubt; see the notes after the results.", "structure": {"cell": {"a": 3.416}, "sites": [["Lu", "1a", 0, 0, 0], ["Pd", "1b", 0.5, 0.5, 0.5]], "relaxed_in": "r²SCAN", "starting_structure": "a measured one from the Crystallography Open Database"}, "values": {"unscreened_plasma_energy_of_free_electrons_eV": 7.13, "lowest_plasmon_eV": 11.2, "interband_onset_eV": null, "reflectance_percent": {"450 nm": 32, "550 nm": 55, "633 nm": 75, "650 nm": 76}, "permittivity_at_633_nm": {"ε1": -9.0, "ε2": 5.1}, "interband_ε2": {"0.5 eV": 1.2, "0.75 eV": 1.3, "1 eV": 6.0, "1.25 eV": 13, "1.5 eV": 12, "2 eV": 4.1, "3 eV": 4.8, "5 eV": 9.5}, "plasmonic_quality_−ε1/ε2_at_633_nm": 1.8, "colour_CIELAB": {"L*": 80, "a*": 11, "b*": 28, "C*": 30}, "sunlight_absorbed_by_an_opaque_piece_percent": 32, "daylight_through_a_10_nm_film_percent": 61, "absorption_of_a_small_sphere_in_water_um2_per_um3": {"400 to 700 nm": 39, "700 to 1350 nm": 4.8}, "mean_interband_ε2_from_800_to_2500_nm": 7.0}, "ground_state": {"method": "r²SCAN", "program": "dft", "energy_above_hull_meV_per_atom": 7, "magnetic_order": "none"}, "notes_on_the_results": {"notes": ["The mean ε₁ first rises through zero at 2.74 eV, but with an ε₂ of 5.2 that is too damped to count as a plasmon. The lowest zero that is sharp, or has little loss, is the plasmon at 11.20 eV.", "Up to 8 eV, the mean ε₂ of the transitions between bands has local peaks of 13 at 1.4 eV, 5.1 at 2.8 eV, 11 at 5.4 eV and 11 at 6.6 eV. It is already over 1 at 0.3 eV, the lowest energy that is looked at, so no onset is given. A clear window, in which it stays under 1 just above the plasmon, is looked for only where the plasmon lies under 5 eV.", "Between 0.5 and 5 eV, a small sphere of it in water absorbs with its most prominent peak at 2.26 eV, where its cross-section for each volume is 63 μm² per μm³ and ε is −3.5 + 3.8i. The sphere's plasmon needs ε₁ near −3.5 and a small ε₂.", "The remaining notes are on the crystal's structure and ground state.", "The crystal lies 7 meV per atom above another structure of this formula, one built by analogy with a form of LuPt, in space group Pnma."]}, "run_times": {"this_property": ["r²SCAN single point with independent-particle optics (2 atoms, 1,458 k-points, 23 empty bands): 77 s on 4 vCPUs (AMD EPYC)."]}}